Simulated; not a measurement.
{"title": "H₂O adding across the Si–N back bond (to *NH) of (*N)₂(*NH)SiF, on amorphous Si₃N₄ with 4.3 F and 4.3 NH per nm², at site 2", "sort": "addition across a back bond", "process": "chemical etching, by neutral molecules or atoms in a vacuum, with no ions, light or solvent", "equation": "(*N)₂(*NH)SiF + H₂O(g) → (*N)₂SiF(OH)···*NH₂", "notation": "A star marks an atom that is bound to the rest of the solid, a dot a dangling bond, and (g) one molecule or atom in the gas.", "surface": "amorphous Si₃N₄ with 4.3 F and 4.3 NH per nm². The values are those of this slab's site 2 alone, and a glass's other sites can differ widely, even with the same formula.", "molecules": ["H₂O, water"], "series": [{"series": "A molecule breaks one of a surface atom's bonds (the proton's relay: none; the surface: amorphous Si₃N₄ with 4.3 F and 4.3 NH per nm²; the site: 2; the bond: to *NH (a back bond); the atom's end groups: F; the atom's bonds to the solid: 3)", "what_changes": "the etchant", "here": "H₂O"}, {"series": "A molecule breaks one of a surface atom's bonds (the etchant: H₂O; the proton's relay: none; the surface: amorphous Si₃N₄ with 4.3 F and 4.3 NH per nm²; the site: 2; the atom's end groups: F; the atom's bonds to the solid: 3; the kind of bond: one to the solid)", "what_changes": "the bond", "here": "to *NH (a back bond)"}, {"series": "A molecule breaks one of a surface atom's bonds (the etchant: H₂O; the proton's relay: none; the atom's end groups: F; the atom's bonds to the solid: 3; the kind of bond: one to the solid)", "what_changes": "the surface and its site, and where an atom has unlike bonds the one that breaks", "here": "amorphous Si₃N₄ with 4.3 F and 4.3 NH per nm²; site 2; (*N)₂(*NH)SiF; bond to *NH (a back bond)"}, {"series": "A molecule breaks one of a surface atom's bonds (the etchant: H₂O; the proton's relay: none; the surface: amorphous Si₃N₄ with 4.3 F and 4.3 NH per nm²; the site: 2; the atom's end groups at first: F; the kind of bond: one to the solid; the earlier steps' gas: HF)", "what_changes": "the number of earlier steps on that atom, and where an atom has unlike bonds the one that breaks", "here": "0, (*N)₂(*NH)SiF, bond to *NH (a back bond)"}], "method": {"slab": "The slab was cut from a glass that learned NEP potentials quenched from the melt, and that r²SCAN+rVV10 relaxed to zero stress. Its lower part is held, and the cut bonds there are capped with H. The learned PET-MAD-S 1.6 annealed both the glass and the slab's top, and r²SCAN+rVV10 then chose among several forms. For this record DFT relaxed all but the 39 held atoms of the slab's 95 (Si₃₁N₄₁H₁₈F₅), in a periodic cell of 10.73 by 10.87 Å at 87° (1.16 nm²) that is 22.5 Å high. The cell's sides and the held atoms' places were set beforehand, with our DFT code, another plane-wave PAW code.", "dft": "Plane-wave PAW DFT in VASP 6.6.1, with a cutoff of 500 eV, the Γ point alone, Gaussian smearing of 0.01 eV and a dipole correction. Each gas is one molecule in a box, at the same cutoff. The PAW datasets are VASP's F_GW_new, H_GW, N_GW_new, O_GW_new and Si, whose projectors are applied in real space on slabs. Structures were converged on r²SCAN+rVV10's own forces, to 0.03 eV/Å unless a doubt says otherwise, by our optimiser, in which a learned potential only chooses the next point. Each energy is then a single point from a fresh start, with its total moment held at a whole number. Where a closed shell on a slab had orbitals that polarise easily, or a narrow gap, a start with opposed moments was tried too, and a triplet if that won, if the gap was narrow or, in r²SCAN+rVV10, if one atom had filled and empty levels close together. A molecule with a small gap was tried at other total moments. Other methods began from r²SCAN+rVV10's moments, and on a slab kept an open shell's total. The lowest state is given, and that search can miss a lower one. The values in HSE06-D3(BJ), rev-vdW-DF2 and RPBE are such single points on r²SCAN+rVV10's structures, and not those methods' own minima or saddles. RPBE has no dispersion term, so can put a state that dispersion binds, as it does a large adsorbed molecule, far too high. Short launches in RPBE start each run, seed its spins, and print the charges of r²SCAN+rVV10's orbitals, which they then hold still. Their energies and forces, of which VASP can warn, aren't used. HSE06's exact exchange is on VASP's coarser grid (PRECFOCK = Fast), which by an estimate puts about 1% of such cases off by 0.02 to 0.05 eV, or over 10% of a small value.", "search": "Paths were searched with the potential PET-MAD (PET-MAD-S 1.6, learned from r²SCAN without spin), with D3(BJ) added. From 1 choice of reacting atoms it relaxed 96 poses with the bonds half made, tried to climb from 5 of them to saddles, and drove the bonds from 10 other starts, and found 4 paths, repeats included. 2 of the lowest paths were then tried in DFT. The record gives one that runs downhill from the gas if there is one, and otherwise the lowest, preferring those without side reactions. Each saddle has a negative curvature in DFT, and was followed down on both sides. A lower path, or another reaction altogether, may exist. Any barrier between the gas and the path's start wasn't searched for in DFT. Beside those counts, a second search from 22 new starts, with another learned potential, offered DFT one further path. The path that is given came from it. The lowest product was also sought by a second search, from new starts.", "zero_point_terms": "They are harmonic, from the vibrations of 10 atoms at and around the reacting bonds, with all the others held. DFT's are from central differences of 0.03 Å, which soften the turning of an X–H, so that a free H₂'s or HF's reads up to about 200i cm⁻¹. "}, "known_errors": ["Where 17 saddles from the same search were set against experiments, mostly for small molecules on silicon and metals, r²SCAN+rVV10's energy from the gas was off by 0.38 eV on average (70% of their mean size), and too low in 16. Against seven measured activation energies of eliminations from silanes, halodisilanes and germanes in the gas, r²SCAN+rVV10 with zero-point terms was off by 0.18 eV on average (8%), and missed our mark on the changes between like reactions (0.28 eV off, or about 100% of their mean size). On those molecules ωB97M-V (7%) and CCSD(T) (5%) met our marks. The highest step of one atom's removal didn't predict the measured activation energies of eight whole etches of Si and SiO₂, and missed our mark. Three of those, all by halogens or their atoms, had a stage for which no path to a stable product was found, and the other five were off by 0.8 eV on average (about 80%). These checks, and any counts of repeated searches, are from calculations in our DFT code, another code. The quickest 26 of 28 steps that were searched afresh in both codes had the same sort of outcome, though in one a search found only a part of the path. Their r²SCAN+rVV10 barriers and other energies differed by a mean 0.018 eV (under 2%), and by at most 0.05 eV but for two reaction energies (0.13 and 0.28 eV), whose searches probably found different products. The other 2 weren't compared.", "In a random 44 steps with a whole barrier, a harder search from another seed moved that by a mean 0.04 eV (3%), and lowered no highest saddle by over 0.05 eV, but in two it found only a barrier 0.3 or 0.5 eV (5 or 48%) higher. Of eight with a partial or stray path, it lowered one by 1.05 eV (75% of those barriers' mean). Of 11 with no barrier, it gave a saddle in one. ", "Energies are electronic ones, extrapolated to no smearing, with no zero-point, thermal or entropy terms and no spin–orbit coupling. They hold for this slab and coverage, and the slab's size wasn't varied for this case."], "doubts": ["This is one patch of 1.2 nm² of one glass, whose sites differ from each other and from other patches'. Its top has tetrahedra that share an edge, which may be unusually reactive.", "Some of these results are doubtful; see the notes after them."], "reacting_bonds": {"mechanism_searched": "The reacting Si atom gains OH, and its N gains H. The learned potential found no product in which those two stay apart, so they may keep a dative bond (···).", "site_and_mechanism": "directly", "bonds_to_form": ["Si62–O96", "N68–H97"], "bonds_to_break": ["O96–H97"], "bonds_free_to_break_or_stay": ["Si62–N68"]}, "outcome": "One saddle was found on the path.", "values": [{"quantity": "barrier", "definition": "The energy of the saddle less that of the adsorbed complex. The path itself starts 0.17 eV above the latter, and no barrier between those two was calculated.", "eV": {"r²SCAN+rVV10": 1.91, "HSE06-D3(BJ)": 2.01, "rev-vdW-DF2": 1.87, "RPBE": 2.02}, "agreement": "The slab's 3 methods with dispersion span 0.14 eV, or 7% of r²SCAN+rVV10's value.", "zero_point_term_to_add_eV": {"r²SCAN+rVV10": -0.07}}, {"quantity": "saddle's energy from the gas", "definition": "The energy of the saddle less that of the reactants apart. It's negative where the saddle lies below the gas's level.", "eV": {"r²SCAN+rVV10": 1.28, "HSE06-D3(BJ)": 1.4, "rev-vdW-DF2": 1.29, "RPBE": 1.83}, "agreement": "The slab's 3 methods with dispersion agree on the sign, and span 0.12 eV, or 9% of r²SCAN+rVV10's value. RPBE, without dispersion, has the same sign as r²SCAN+rVV10.", "zero_point_term_to_add_eV": {"r²SCAN+rVV10": 0.03}}, {"quantity": "reverse barrier, with further reactions", "definition": "The energy of the saddle less that of the path's end. It isn't that of the equation as written, since other bonds have changed too (in the path's end, Si46–N55 and N48–Si62 parted).", "eV": {"r²SCAN+rVV10": 3.85, "HSE06-D3(BJ)": 3.79, "rev-vdW-DF2": 3.66, "RPBE": 4.04}, "agreement": "The slab's 3 methods with dispersion span 0.19 eV, or 5% of r²SCAN+rVV10's value.", "zero_point_term_to_add_eV": {"r²SCAN+rVV10": -0.11}}, {"quantity": "adsorption energy", "definition": "The energy of the adsorbed complex less that of the reactants apart. It's negative where the gas binds, before it reacts. Only places near the reacting sites were searched.", "eV": {"r²SCAN+rVV10": -0.64, "HSE06-D3(BJ)": -0.61, "rev-vdW-DF2": -0.58, "RPBE": -0.19}, "agreement": "The slab's 3 methods with dispersion agree on the sign, and span 0.06 eV, or 9% of r²SCAN+rVV10's value. RPBE, without dispersion, has the same sign as r²SCAN+rVV10.", "zero_point_term_to_add_eV": {"r²SCAN+rVV10": 0.1}}, {"quantity": "reaction energy, with further reactions", "definition": "The energy of the path's end less that of the reactants apart. It's negative where the step releases energy. The product is the minimum in which this path ends, and may not be the lowest. It isn't that of the equation as written, since other bonds have changed too (in the path's end, Si46–N55 and N48–Si62 parted).", "eV": {"r²SCAN+rVV10": -2.57, "HSE06-D3(BJ)": -2.4, "rev-vdW-DF2": -2.37, "RPBE": -2.21}, "agreement": "The slab's 3 methods with dispersion agree on the sign, and span 0.20 eV, or 8% of r²SCAN+rVV10's value. RPBE, without dispersion, has the same sign as r²SCAN+rVV10.", "zero_point_term_to_add_eV": {"r²SCAN+rVV10": 0.13}}], "rate_constants": {"about": "log₁₀ of rates in s⁻¹ over one saddle at one site, by harmonic transition-state theory. Each takes its method's energies, and r²SCAN+rVV10's quantum vibrations of the atoms that the zero-point terms cover, with those under 50 cm⁻¹ raised to that. The spread is that of the methods with dispersion. It isn't the whole error, since tunnelling, other paths, anharmonic motion and the other atoms' entropy are left out. None is given where a barrier is too low for the theory, or from a molecule that the method binds by under 3kT. They haven't been checked against measurements, and aren't rates of growth or etching.", "tables": [{"of": "From the gas over the saddle. It's for a free site and an ideal gas at 1 Torr, and holds while adsorbed molecules mostly desorb again. None is given where they would mostly fill the site.", "rates": [{"celsius": 25, "log10_per_second": {"r²SCAN+rVV10": -19.8, "HSE06-D3(BJ)": -21.8, "rev-vdW-DF2": -20.0, "RPBE": -29.1}, "spread_in_decades": 2.0}, {"celsius": 250, "log10_per_second": {"r²SCAN+rVV10": -10.6, "HSE06-D3(BJ)": -11.7, "rev-vdW-DF2": -10.7, "RPBE": -15.9}, "spread_in_decades": 1.1}, {"celsius": 600, "log10_per_second": {"r²SCAN+rVV10": -5.6, "HSE06-D3(BJ)": -6.3, "rev-vdW-DF2": -5.7, "RPBE": -8.8}, "spread_in_decades": 0.7}]}, {"of": "From the adsorbed complex over the saddle. The molecule can desorb instead, so this doesn't rank gases by how readily they react.", "rates": [{"celsius": 25, "log10_per_second": {"r²SCAN+rVV10": -19.0, "HSE06-D3(BJ)": -20.5, "rev-vdW-DF2": -18.2, "RPBE": -20.8}, "spread_in_decades": 2.3}, {"celsius": 250, "log10_per_second": {"r²SCAN+rVV10": -5.7, "HSE06-D3(BJ)": -6.6, "rev-vdW-DF2": -5.2, "RPBE": null}, "spread_in_decades": 1.4}, {"celsius": 600, "log10_per_second": {"r²SCAN+rVV10": 1.4, "HSE06-D3(BJ)": 0.8, "rev-vdW-DF2": 1.6, "RPBE": null}, "spread_in_decades": 0.8}]}]}, "states": {"about": "All of these are r²SCAN+rVV10's, unless a key names another method. An atom's number is its place in the cell, and a bonded neighbour is any atom within about 1.3 times the sum of the covalent radii, which at a saddle can be a mere contact. Energies count from the surface before the step, with any arriving gas far away. An imaginary wavenumber is from DFT's curvature along a direction that the optimiser's model gave, so its size is roughly a lower limit. Stiff vibrations are the harmonic ones above 1300 cm⁻¹, of the atoms around the reacting bonds alone. A slab's gap and edges are those of the whole thin slab at its k-points, surface states and underside included, so they aren't the material's own. Where a molecule has no bound empty level, its LUMO is a state of its box. The dipole is the whole cell's, and is positive where its positive end is on top. Bader's charges are from VASP's smooth valence density, in basins that critic2 found, and in tests lay up to 0.23 e from those of our DFT code (about 6% of Si's, and 10% of H's). ", "in_order": [{"state": "the surface before the step", "is": "a minimum", "lengths_Å": {"Si62–N68": 1.69}, "stiff_vibrations_per_cm": [3590], "bonded_neighbours_Å": {"Si62": "F92 1.59, N68 1.69, N56 1.80, N48 1.84", "N68": "H87 1.01, Si62 1.69, Si46 1.71"}, "bader_charges_e": {"Si62": 3.12, "N68": -1.99}, "gap_eV": {"r²SCAN+rVV10": 4.04, "HSE06-D3(BJ)": 4.96}, "band_edges_from_the_vacuum_eV": {"r²SCAN+rVV10": {"highest_filled": -6.24, "lowest_empty": -2.2}, "HSE06-D3(BJ)": {"highest_filled": -6.93, "lowest_empty": -1.96}}, "dipole_e_Å": -0.63, "angles_deg": {"Si62–N68–Si46": 113}}, {"state": "the arriving gas", "is": "a molecule of H₂O", "lengths_Å": {"O96–H97": 0.96}, "stiff_vibrations_per_cm": [1629, 3778, 3882], "bonded_neighbours_Å": {"O96": "H97 0.96, H98 0.96", "H97": "O96 0.96"}, "bader_charges_e": {"O96": -1.25, "H97": 0.62}, "homo_lumo_gap_eV": {"r²SCAN+rVV10": 7.19, "HSE06-D3(BJ)": 7.95}}, {"state": "the adsorbed complex", "is": "a minimum off the path, the lowest that was found with the gas whole, which may lie at another site", "energy_eV": -0.64, "lengths_Å": {"O96–H97": 0.98, "O96–H87": 1.85, "H97–N72": 2.05}, "stiff_vibrations_per_cm": [1649, 3190, 3530, 3794], "bonded_neighbours_Å": {"N72": "H90 1.01, Si69 1.74, Si59 1.76", "H87": "N68 1.03", "O96": "H98 0.96, H97 0.98", "H97": "O96 0.98"}, "bader_charges_e": {"N72": -1.95, "H87": 0.55, "O96": -1.28, "H97": 0.64, "sum over the atoms from the gas": -0.01}, "gap_eV": {"r²SCAN+rVV10": 4.03, "HSE06-D3(BJ)": 4.96}, "dipole_e_Å": -0.73}, {"state": "the path's start", "is": "a minimum", "energy_eV": -0.47, "lengths_Å": {"Si62–O96": 4.05, "N68–H97": 4.32, "O96–H97": 0.96, "Si62–N68": 1.69}}, {"state": "the saddle", "is": "a saddle", "energy_eV": 1.28, "lengths_Å": {"Si62–O96": 1.86, "N68–H97": 1.3, "O96–H97": 1.22, "Si62–N68": 1.8}, "angles_deg": {"H97–O96–Si62": 78, "N68–Si62–O96": 74, "O96–H97–N68": 122, "Si62–N68–H97": 78}, "imaginary_wavenumber_per_cm": 1245, "stiff_vibrations_per_cm": [1476, 1890, 3309, 3787], "bonded_neighbours_Å": {"Si62": "F92 1.64, N68 1.80, N56 1.84, N48 1.98, O96 1.86", "N68": "H87 1.03, H97 1.30, Si46 1.72, Si62 1.80", "O96": "H98 0.96, H97 1.22, Si62 1.86", "H97": "O96 1.22, N68 1.30"}, "bader_charges_e": {"Si62": 3.13, "N68": -1.87, "O96": -1.37, "H97": 0.59, "sum over the atoms from the gas": -0.11}, "gap_eV": {"r²SCAN+rVV10": 4.25, "HSE06-D3(BJ)": 5.12}, "dipole_e_Å": -0.45}, {"state": "the path's end", "is": "a minimum", "energy_eV": -2.57, "lengths_Å": {"Si62–O96": 1.63, "N68–H97": 1.02, "O96–H97": 2.93, "Si62–N68": 1.73}, "stiff_vibrations_per_cm": [3292, 3420, 3818], "bonded_neighbours_Å": {"Si62": "F92 1.60, O96 1.63, N56 1.71, N68 1.73", "N68": "H97 1.02, Si62 1.73, Si46 1.74", "O96": "H98 0.96, Si62 1.63", "H97": "N68 1.02"}, "bader_charges_e": {"Si62": 3.19, "N68": -1.97, "O96": -1.47, "H97": 0.45, "sum over the atoms from the gas": -0.35}, "gap_eV": {"r²SCAN+rVV10": 4.42, "HSE06-D3(BJ)": 5.17}, "dipole_e_Å": -0.5, "other_bonds_since_the_reactants": "Si46–N48 and N55–H87 formed, and Si46–N55, N48–Si62 and N68–H87 parted"}]}, "structures": {"about": "Positions in Å of the reacting groups and the atoms that hold them, with the vacuum along +z. The minima and saddles are r²SCAN+rVV10's. The slab is periodic in its plane, so two bonded atoms may be printed a cell apart.", "the path's start": "Si46 7.83 -0.52 11.52; N48 7.79 2.44 11.42; N56 4.75 1.27 12.21; Si62 6.46 1.75 12.49; N68 7.38 0.39 12.90; H87 7.29 -0.14 13.75; F92 6.30 2.79 13.69; O96 4.48 -0.42 15.29; H97 4.62 -0.12 16.19; H98 3.58 -0.13 15.05", "the saddle": "Si46 7.84 -0.51 11.43; N48 7.84 2.41 11.49; N56 4.73 1.34 12.35; Si62 6.44 1.87 12.78; N68 7.25 0.27 12.85; H87 6.57 -0.44 13.18; F92 6.30 3.43 13.29; O96 6.76 1.54 14.58; H97 7.49 0.74 14.04; H98 7.11 2.29 15.08", "the path's end": "Si46 7.73 0.42 11.25; N48 8.13 2.14 11.15; N56 4.57 1.12 12.36; Si62 5.86 1.07 13.48; N68 7.29 0.28 12.93; H87 8.02 -1.52 13.40; F92 6.17 2.59 13.87; O96 5.44 0.28 14.84; H97 8.06 0.55 13.55; H98 4.71 0.63 15.36"}, "notes_on_the_results": {"doubts": ["By the path's end, Si46–N55, N48–Si62 and N68–H87 parted too. The equation doesn't show that, and the energies include it."]}, "run_times": ["search for the lowest product with the learned potential PET-MAD and D3(BJ), 2 runs (98 atoms): 365 to 410 s each on 16 vCPUs (AMD EPYC).", "search for the step's paths with the learned potential PET-MAD and D3(BJ) (98 atoms): 1,234 s on 16 vCPUs (Intel Xeon).", "starts for a second search with the learned potential PET-MAD and D3(BJ) (98 atoms): 214 s on 8 vCPUs (AMD EPYC).", "searches for saddles and their ends with a learned potential, and not DFT (98 atoms): 46 s on one shared H100.", "single points on a second search's paths with the learned potential PET-MAD and D3(BJ) (98 atoms): 44 s on 4 vCPUs (Intel Xeon).", "r²SCAN+rVV10 relaxation in VASP, with the learned potential PET-MAD choosing the steps (95 atoms): 328 s on 16 vCPUs (AMD EPYC).", "r²SCAN+rVV10 single point in VASP, after a rough start in RPBE, 7 runs (95 to 98 atoms): 155 to 501 s each on 32 vCPUs (AMD EPYC).", "r²SCAN+rVV10 relaxation of a molecule in VASP, with the learned potential PET-MAD choosing the steps (3 atoms): 79 s on 8 vCPUs (AMD EPYC).", "r²SCAN+rVV10 single point of a molecule in VASP, after a rough start in RPBE (3 atoms): 91 s on 8 vCPUs (AMD EPYC).", "r²SCAN+rVV10 search for saddles and their ends in VASP, with the learned potential PET-MAD choosing the steps (98 atoms): 2,662 s on 32 vCPUs (AMD EPYC).", "r²SCAN+rVV10 relaxation in VASP, with the learned potential PET-MAD choosing the steps, 3 runs (98 atoms): 194 to 260 s each on 32 vCPUs (AMD EPYC, Intel Xeon).", "first guesses at the step's saddles with the learned potential PET-MAD and D3(BJ) (98 atoms): 250 s on 16 vCPUs (AMD EPYC).", "relaxations with a learned potential, and not DFT (98 atoms): 59 s on one shared H100.", "rev-vdW-DF2 single point of a molecule in VASP, after a rough start in RPBE (3 atoms): 38 s on 8 vCPUs (Intel Xeon).", "RPBE single point of a molecule in VASP, after a rough start in RPBE (3 atoms): 19 s on 8 vCPUs (Intel Xeon).", "HSE06-D3(BJ) single point of a molecule in VASP, after a rough start in RPBE (3 atoms): 25 s on 8 vCPUs (Intel Xeon).", "rev-vdW-DF2 single point in VASP, after a rough start in RPBE, 4 runs (95 to 98 atoms): 105 to 187 s each on 16 vCPUs (AMD EPYC, Intel Xeon).", "RPBE single point in VASP, after a rough start in RPBE, 4 runs (95 to 98 atoms): 90 to 152 s each on 16 vCPUs (AMD EPYC, Intel Xeon).", "HSE06-D3(BJ) single point in VASP, after a rough start in RPBE, 4 runs (95 to 98 atoms): 163 to 251 s each on 32 vCPUs (AMD EPYC, Intel Xeon).", "r²SCAN+rVV10 force constants by finite differences in VASP, 4 runs (95 to 98 atoms): 1,943 to 4,470 s each on 32 vCPUs (AMD EPYC, Intel Xeon).", "r²SCAN+rVV10 force constants by finite differences in VASP (3 atoms): 425 s on 8 vCPUs (Intel Xeon)."]}